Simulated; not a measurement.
{"what": "Modifying a surface, as before an etch: added Br, on bare TiN(100)", "coverage": "8 Br atoms in the cell, which is 11.2 per nm², or 1 for each (1×1) cell of the unreconstructed face", "series": "The coverage changes, through 1, 2, 4, 6, 8 and 12 in the cell.", "method": "Plane-wave PAW DFT in our DFT code, with a smooth cutoff centred on 570 eV, a shifted 4×4 mesh, a dipole correction, and Gaussian smearing of 0.2 eV, extrapolated to zero. Slabs and gases were relaxed in r²SCAN+rVV10. RPBE and rev-vdW-DF2 are single points on the r²SCAN+rVV10 structures and lattice, and of those only rev-vdW-DF2 has dispersion. The cell keeps the untreated lattice, so a modified layer can be strained. Energies have no zero-point, thermal or spin–orbit terms, and none is a barrier. Each slab's energy had a search for lower electronic states, spin-polarised ones included. Each gas is the lowest of a few shapes, in each functional's own lowest spin, which needn't be the measured ground state.", "starting_surface": "Ti₃₂N₃₂, over 71.4 Å². The slab was cut from the bulk crystal, with 4 atomic layers. The lowest 2 are held at the bulk's places.", "search": "Basin hopping with short anneals, on the learned potentials PET-MAD-XS and PET-MAD-S (1.6), which have no spin, tried 11,874 structures, with the added atoms on the surface, in its bonds and beneath it. From the lowest, 400 more were tried on another learned potential. The lowest structures on like materials, at a neighbouring coverage (after a further search) and with other added elements were also tried here, first on a learned potential. The surface's own atoms could move, but none was added or lost. A structure didn't count if a molecule had come off, if two like added atoms had bonded, if one lay among the held atoms, or if it stood over 6 Å above the starting top. DFT calculated 20 of them and relaxed 14, with PET-MAD-S choosing the optimiser's steps. DFT ranked them without spin, apart from the few that had a search for lower states, and then tried 18 of the others again with spin. The lowest in this cell needn't be the real surface's form, nor one that it can reach.", "known_errors": "This surface's values haven't been checked against measurements. On elemental metals, r²SCAN+rVV10 overbound 14 measured adatoms by a mean 12% of their bonds (0.41 eV), and RPBE erred by 5%. Against nine measured enthalpies of reactions among main-group gases, the bare electronic energies were off by a mean 2% (0.16 eV) in r²SCAN+rVV10, 8% in RPBE, 5% in rev-vdW-DF2 and 2% in HSE06. Against four of tungsten's fluorides, which also lack spin–orbit coupling, r²SCAN+rVV10 overbound by a mean 7% (0.9 eV). Removal energies haven't been checked against measurements, and aren't etch rates. They can jump by several eV between coverages, with how well the hole heals. Of about 1,600 whose remaining atoms another calculation also reached, a fifth were over 10% lower with the rest in its lowest known form. RPBE's removal energies can be far below the others'. In one test each on Si, TiN and HfO₂, relaxing the slabs in RPBE at its own volume raised them by 1, 5 and 19% (up to 0.65 eV), which closed under a fifth of that difference. A second search, twice as hard and from another seed, ended over 0.05 eV a cell above or below the first in 3 of 78 plain overlayers, and in 33 of 76 rebuilt layers. Those 33 differed by a median 3% of the mean reaction energy (0.04 eV), and four by over 10%. On the same structures and one k-point, VASP differed from our DFT code by a mean 0.7% in both 173 reaction energies (0.01 eV) and 100 removal energies (0.03 eV). Lower structures can still have been missed. A rebuilt layer's shift of levels depends on the structure that its search ended in, which all the methods share. In 76 such layers a second search moved it by a mean 22% (0.24 eV) in r²SCAN+rVV10, and by up to 2 eV, with a change of sign. It moved 78 plain overlayers' shifts by a mean 4%, and seven of those by 0.05 to 0.5 eV. We relaxed six structures on this face again in r²SCAN+rVV10, on a slab with two more free layers. That raised their mean reaction energies by 1 to 5% (0.05 to 0.13 eV), and moved their changes of the work function by at most 4%.", "lowest_structure_in_r²SCAN+rVV10": "Back bonds broken in the cell: 5. Added atoms that lie beneath a neighbour: 2. Atoms other than H, N, O, S and halogens that lie over 1.2 Å from the starting places that they best match: 1 Ti (up to 6.4 Å; 1 lifted by over 1.5 Å, and at most 4.5).", "reaction_energies_eV (negative is downhill)": [{"reaction": "1/2 Br₂(g) → Br(surface)", "mean_from_the_starting_surface": {"r²SCAN+rVV10": -1.61, "RPBE": -1.05, "rev-vdW-DF2": -1.36}, "methods_on_its_sign": "they agree", "mean_from_6_to_8_in_the_cell": {"r²SCAN+rVV10": -0.74, "RPBE": -0.84, "rev-vdW-DF2": -0.52}}, {"reaction": "Br(g) → Br(surface)", "mean_from_the_starting_surface": {"r²SCAN+rVV10": -2.77, "RPBE": -2.16, "rev-vdW-DF2": -2.6}, "methods_on_its_sign": "they agree"}, {"reaction": "HBr(g) → Br(surface) + 1/2 H₂(g)", "mean_from_the_starting_surface": {"r²SCAN+rVV10": -1.08, "RPBE": -0.57, "rev-vdW-DF2": -0.92}, "methods_on_its_sign": "they agree"}], "taking_off_an_atom": {"about": "The energy to take one atom of the surface into the gas, alone or with ligands from within 5 Å. PET-MAD-S ranked up to 12 unlike atoms that have enough within that reach, mostly with only their own and the nearest others, and DFT relaxed what the easiest of those left behind. That had no further search, so each value is an upper bound on its reaction's energy in this cell. A lone atom was taken from a modified site. Bonds and moves are net changes, since a like atom can drop into the hole. Only these products were tried.", "from_this_surface": [{"leaves_as": "TiBr₃(g)", "its_unpaired_electrons_in_r²SCAN+rVV10": 1, "energy_eV": {"r²SCAN+rVV10": 1.82, "RPBE": 0.82, "rev-vdW-DF2": 1.9}, "methods_on_the_sign": "they agree", "bonds_cut": {"Ti–Br": 2}, "its_ligands": "It had 3 of its 3 ligands already.", "atoms_tried": 1, "largest_move_of_the_rest_Å": 0.16}, {"leaves_as": "TiBr₄(g)", "its_unpaired_electrons_in_r²SCAN+rVV10": 0, "energy_eV": {"r²SCAN+rVV10": 0.49, "RPBE": -1.21, "rev-vdW-DF2": 0.35}, "methods_on_the_sign": "they disagree, though the two with dispersion agree", "bonds_cut": {"Ti–Br": 2}, "its_ligands": "It had 4 of its 4 ligands already.", "atoms_tried": 1, "largest_move_of_the_rest_Å": 0.41}], "from_the_starting_surface": [{"leaves_as": "Ti(g)", "its_unpaired_electrons_in_r²SCAN+rVV10": 4, "energy_eV": {"r²SCAN+rVV10": 8.52, "RPBE": 8.07, "rev-vdW-DF2": 9.17}, "methods_on_the_sign": "they agree", "bonds_cut": {"Ti–N": 5}, "atoms_tried": 1, "largest_move_of_the_rest_Å": 0.13}]}, "the_modified_layer": {"about": "All in r²SCAN+rVV10, as means over each group. For the surface's own atoms, two numbers are the values before and after the modification. Bonds are judged by distance. A back bond joins two of the starting surface's atoms, other than H and terminal groups, and counts as broken once it's 25% longer or another atom has gone into it. ICOHP (more negative for a stronger covalent bond, and not a bond energy) and the bond order ICOBI come from our DFT code's own, still provisional projection, and compare only between bonds of the same elements. Bader's charges are left out where their basins are in doubt. Löwdin's depend on the projection, and show only trends.", "added_atoms": [{"atoms": "6 Br, bonded to 1 Ti", "height_over_those_Å": 1.67, "Bader_charge_e": -0.46, "Löwdin_charge_e": -0.2, "Br–Ti": {"length_Å": 2.359, "range_Å": [2.33, 2.4], "ICOHP_eV": -4.4, "ICOBI": 1.08}}, {"atoms": "2 Br, bonded to 2 Ti, with at least one of those over 0.6 Å above it", "height_over_those_Å": 0.37, "Bader_charge_e": -0.56, "Löwdin_charge_e": -0.24, "Br–Ti": {"length_Å": 2.605, "range_Å": [2.49, 2.8], "ICOHP_eV": -2.62, "ICOBI": 0.51}}], "lowest_and_highest_added_atom_over_the_starting_top_Å": [2.48, 5.66], "mean_distance_to_the_nearest_like_added_atom_Å": {"Br": 3.43}, "the_surface's_atoms": [{"atoms": "5 Ti, bonded to 1 Br of the added atoms", "rise_Å": 0.23, "Bader_charge_e": [1.84, 1.99], "change_of_Löwdin_charge_e": 0.1, "back_bonds_an_atom": {"before": 5.0, "kept": 5.0}, "kept_back_bonds": {"to": "N", "length_Å": [2.092, 2.143], "ICOHP_eV": [-3.52, -3.17], "ICOBI": [0.578, 0.52]}}, {"atoms": "1 lifted Ti, bonded to 5 Br of the added atoms", "rise_Å": 4.53, "Bader_charge_e": [1.84, 1.88], "change_of_Löwdin_charge_e": -0.03, "back_bonds_an_atom": {"before": 5.0, "kept": 0.0, "broken": 5.0}}], "broken_back_bonds_in_the_cell": 5}, "levels_eV": {"work_function_before_and_after": {"r²SCAN+rVV10": [2.8, 5.82], "RPBE": [2.63, 5.58], "rev-vdW-DF2": [3.19, 5.82]}, "its_change": {"r²SCAN+rVV10": 3.02, "RPBE": 2.94, "rev-vdW-DF2": 2.64}}, "other_structures": {"others_that_r²SCAN+rVV10_relaxed_to_within_0.01_to_0.2_eV_a_cell": 6, "some_with_other_sites_or_bonds (which needn't be the next lowest)": [{"r²SCAN+rVV10_energy_above_this_one_eV_a_cell": 1.44, "added_atoms": "4 Br bonded to 1 Ti; 4 Br bonded to 2 Ti. Broken bonds of the surface's own: 0."}]}, "structure": {"about": "Relaxed in r²SCAN+rVV10, in Cartesian Å, and without its 32 deepest atoms.", "cell": [[8.449, 0.0, 0.0], [0.0, 8.449, 0.0], [0.0, 0.0, 26.0]], "added": ["Br 7.68 7.16 14.05", "Br 4.11 7.21 14.03", "Br 6.14 1.82 13.11", "Br 6.31 6.24 11.00", "Br 3.95 0.26 10.88", "Br 0.31 3.93 10.87", "Br 0.29 0.29 10.86", "Br 3.88 3.92 10.86"], "others": ["Ti 5.90 7.97 12.76", "Ti 0.10 4.13 8.52", "Ti 4.12 4.12 8.51", "Ti 0.09 0.09 8.48", "Ti 4.15 0.08 8.41", "Ti 6.33 6.33 8.37", "N 6.33 4.21 8.31", "N 6.34 0.01 8.31", "N 0.02 6.33 8.30", "N 4.21 6.33 8.30", "Ti 2.11 6.34 8.23", "Ti 6.34 2.12 8.23", "N 2.12 8.34 8.23", "N 8.34 2.11 8.22", "N 4.33 2.11 8.22", "N 2.11 4.33 8.22", "N 6.34 6.34 6.27", "N 4.22 0.00 6.27", "N 0.00 0.00 6.26", "N 0.00 4.22 6.26", "N 4.22 4.22 6.26", "Ti 0.06 2.12 6.26", "Ti 2.11 0.07 6.26", "Ti 2.11 4.16 6.26", "Ti 6.34 4.25 6.25", "Ti 4.16 2.12 6.25", "Ti 8.42 6.33 6.25", "Ti 6.34 8.42 6.25", "Ti 4.25 6.32 6.25", "N 2.11 6.34 6.24", "N 6.34 2.11 6.24", "N 2.11 2.11 6.17"]}, "run_times": ["r²SCAN+rVV10 relaxation of the starting surface in our DFT code, with other functionals' single points (64 atoms): 906 s on 16 vCPUs (AMD EPYC).", "r²SCAN+rVV10 relaxations of a gas in our DFT code, with other functionals' single points, 7 runs (1 to 5 atoms): 29 to 625 s each on 8 vCPUs (AMD EPYC, AMD EPYC 9755).", "relaxations with the treatment undone, on the learned potential PET-MAD-S (1.6): 18 s on 32 vCPUs (AMD EPYC 9755).", "r²SCAN+rVV10 relaxations of the surfaces that products leave behind, in our DFT code, with other functionals' single points, 2 runs (63 to 68 atoms): 399 to 1,172 s each on 32 vCPUs (AMD EPYC, Intel Xeon).", "basin hopping on the learned potentials PET-MAD-XS and PET-MAD-S (1.6), 3 runs (72 atoms): 827 to 1,192 s each on 16 vCPUs (AMD EPYC, Intel Xeon).", "random changes to structures, with no calculation, 2 runs: 5 s each on 4 vCPUs (Intel Xeon).", "relaxations with a learned potential, and not DFT, 5 runs (72 atoms): 1 to 14 s each on one shared H100.", "r²SCAN+rVV10 relaxations of a coverage's candidates in our DFT code, with other functionals' single points, 2 runs (72 atoms): 4,563 to 5,714 s each on 32 vCPUs (AMD EPYC, AMD EPYC 9755)."]}